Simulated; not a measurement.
{"step": "Ta((CH3)3CN)(N(CH3)2)2(NH3)* → Ta((CH3)3CN)(N(CH3)2)2* + NH3*", "face": "ε-TaN(10-11)", "about": "Part of a network of reactions for the thermal atomic layer deposition of TaN on itself. The slab was cut from the crystal at rev-vdW-DF2's lattice (a = 5.210, c = 2.913 Å), and is 9.2 Å thick, with its lowest 58% of atoms held and N outermost. In rev-vdW-DF2 it had the lowest surface energy of 12 endings with the film's own formula, of 4 low-index faces that aren't polar, each in its smallest cell. In rev-vdW-DF2's tests of this slab with Cl, CO and an adatom, a finer k-mesh than the energies' moved an energy of adsorption by up to 0.02 eV (0.7%), a wider cell (where the site was the same) by 0.006 eV (0.3%), and more held layers by 0.03 eV (1.1%), where the percentages are of those energies' mean size. Vibrations are taken on a rigid slab, so by the reduced mass the stretch of a bond to one of its N, other than H's, can be a quarter or more too low. The film is taken to be this form of the crystal, though it may grow in another, or be amorphous.", "method": "Plane-wave PAW DFT in our DFT code. rev-vdW-DF2 made the structures and vibrations, from starts that learned potentials proposed, and r²SCAN+rVV10, optB88-vdW and RPBE are single points on those structures. optB88-vdW is close kin to rev-vdW-DF2, so their agreement shows little, and RPBE has no dispersion, so it binds large fragments too weakly. A star marks what is adsorbed. Each fragment is alone in its cell on a clean face, where a film that grows is crowded and rough. Energies are electronic, with no zero-point energy unless they say so. The slab is Ta84N84, with its lowest 98 atoms held, in a cell of 1.96 nm² by 27.5 Å, with a dipole correction. Its k-mesh is 2×2 shifted for structures and 2×2 shifted for energies, which are extrapolated from a Gaussian smearing of 0.2 eV. Each energy had a search for lower electronic states. rev-vdW-DF2's also tested for a magnet, and the other methods have spin only where it found one. Wavenumbers are with the slab held still, so by the reduced mass the stretch of a bond to one of its atoms is too low, by up to about half where that atom is much the lighter. Reactants and products are each at their lowest found, and apart, from runs that aren't among those timed here. Atoms count as bonded within 1.22 times the sum of their covalent radii plus 0.1 Å, and hollows of different stacking aren't told apart.", "search": "The learned potential PET-MAD began 18 scans and 40 guesses with the bonds half made, and refined the lowest, which it also tried at 24 other places. Another learned potential climbed from 32 copies of the lowest tops. DFT tried 2 of the lowest paths, and a lower one may exist. Moves between sites and conformers are taken to be faster than the step. One calculator jumped between all these structures, which is the likely cause of any warning on its trajectory's energy.", "known_errors": ["Against 15 barriers of small molecules on Ru, Rh, Ir and NiAl, derived from measurements (three are those of functionals that match molecular beams, one of them RPBE), the mean absolute error was 0.41 eV (46% of the mean size) in rev-vdW-DF2, 0.50 (55%) in r²SCAN+rVV10, 0.35 (39%) in optB88-vdW and 0.16 (18%) in RPBE. On average rev-vdW-DF2 put the 7 from the gas 0.56 eV (77%) too low, the 5 splittings on the surface 0.29 eV (31%) too low and the 3 recombinations 0.28 eV (22%) too high. In rev-vdW-DF2, 29 differences between them of over 0.2 eV (0.87 on average) were 58% off, and 86% had the right sign. So rev-vdW-DF2 missed our pass mark (0.2 eV and 25%, with differences under 50% off and 85% right in sign). RPBE met it. Trends between faces are barely tested. No measured case had a halogen, a precursor or a large ligand, or was on Mo or a silicide.", "In all 26 whole reactions that were checked against tabulated enthalpies (of metal halides, carbonyls and RuO₄), all four methods put the way from the gaseous precursor to the film too far uphill, by a mean 1.6 to 1.9 eV a molecule (47% to 57% of the mean size). Their spread doesn't show this error, and how it's shared among the steps is unknown.", "A random 162 steps were searched again on PET-MAD alone, about three times as hard and from another seed. In rev-vdW-DF2 its top was over 0.1 eV lower (about 14% of a typical barrier) in 24, and that much higher in 11. Only 10 of the lower ones were converged saddles that lead to the products, and those were at most 0.5 eV lower.", "As a test of the program alone, VASP made r²SCAN+rVV10 single points on the same structures for 1099 steps of smaller fragments without spin. Its barriers differed from our DFT code's by a mean 0.004 eV (0.6% of their mean size), and by at most 0.03."], "outcome": "The top is a saddle that was converged on DFT's forces, with a negative curvature along its mode. DFT relaxations from its two sides gave the structures before and after it. Those could stop at 0.05 eV/Å, so either may be a shelf and no true minimum.", "top_above_the_reactants_eV": {"rev-vdW-DF2": 0.43, "r²SCAN+rVV10": 0.42, "optB88-vdW": 0.4, "RPBE": 0.51, "range": "0.11 eV, 25% of their mean size (0.03 eV without RPBE)"}, "reaction_energy_eV": {"rev-vdW-DF2": -1.35, "r²SCAN+rVV10": -1.44, "optB88-vdW": -1.35, "RPBE": -1.28, "range": "0.16 eV, 12% of their mean size (0.09 eV without RPBE)", "signs": "agree"}, "rates": {"about": "By transition-state theory, at kT/h over the highest in free energy of the top and the two sides, with no tunnelling, diffusion or count of equivalent paths. Where two fragments meet, a constant is per site, and is to be multiplied by both coverages. The adsorbate's atoms vibrate harmonically on a rigid slab, with imaginary modes and those under 50 cm⁻¹ raised to that, which understates the entropy of what is loosely bound.", "°C": [200, 300, 400], "forward": {"rev-vdW-DF2_zero_point_change_to_the_top_eV": -0.12, "rev-vdW-DF2_prefactor_over_the_top_at_300_°C_per_s": "3.6e+13", "log10_rate_constant_per_s": {"rev-vdW-DF2": [10.2, 10.9, 11.4], "r²SCAN+rVV10": [10.3, 10.9, 11.4], "optB88-vdW": [10.5, 11.2, 11.6], "RPBE": [9.3, 10.1, 10.7], "range": [1.2, 1.1, 0.9], "range_without_RPBE": [0.3, 0.3, 0.2]}}, "backward": {"rev-vdW-DF2_zero_point_change_to_the_top_eV": -0.03, "rev-vdW-DF2_prefactor_over_the_top_at_300_°C_per_s": "1.8e+12", "log10_rate_constant_per_s": {"rev-vdW-DF2": [-6.3, -3.0, -0.7], "r²SCAN+rVV10": [-7.2, -3.8, -1.4], "optB88-vdW": [-6.0, -2.8, -0.6], "RPBE": [-6.5, -3.2, -0.9], "range": [1.2, 1.0, 0.8], "range_without_RPBE": [1.2, 1.0, 0.8]}}}, "in_rev-vdW-DF2": {"apart": {"Ta((CH3)3CN)(N(CH3)2)2(NH3)*": "Ta to 1 N and 3 Ta; H to 1 Ta; N to 1 Ta (×2)", "Ta((CH3)3CN)(N(CH3)2)2*": "Ta to 1 N and 4 Ta; N to 1 Ta (×2)", "NH3*": "N to 1 Ta"}, "along_the_path": {"before": {"eV_against_the_top_on_the_structures_mesh": -0.01, "parting_Ta1–N34_Å": 2.58, "bonded": "Ta to 1 N and 3 Ta; N to 1 Ta (×2); H to 1 Ta"}, "top": {"eV_against_the_top_on_the_structures_mesh": 0.0, "parting_Ta1–N34_Å": 2.87, "bonded": "Ta to 1 N and 3 Ta; N to 1 Ta (×2); H to 1 Ta"}, "after": {"eV_against_the_top_on_the_structures_mesh": -0.25, "parting_Ta1–N34_Å": 4.2, "bonded": "Ta to 1 N and 4 Ta; N to 1 Ta (×2)"}}, "at_the_top": {"bonds_to_the_slab_Å": {"Ta1–N(s)": [2.13], "Ta1–Ta(s)": [2.81, 3.16, 3.28], "N15–Ta(s)": [2.09], "N20–Ta(s)": [2.24], "H26–Ta(s)": [2.27]}, "own_bonds_Å": {"C2–C6": 1.53, "C6–C7": 1.53, "C6–C11": 1.54, "Ta1–N15": 2.02, "C6–N15": 1.51, "Ta1–N20": 2.23, "C16–N20": 1.48, "N20–C21": 1.48, "C25–H26": 1.15, "Ta1–N29": 2.05, "C25–N29": 1.43, "N29–C30": 1.46}, "bader_charge_e": -0.2, "bader_charges_e": {"Ta1": 1.93, "C2": 0.03, "C6": 0.33, "C7": 0.01, "C11": 0.01, "N15": -1.33, "C16": 0.3, "N20": -1.19, "C21": 0.28, "C25": 0.37, "N29": -1.13, "C30": 0.32, "N34": -1.01}, "work_function_eV": {"clean": 4.27, "with_it": 3.07}, "d_band_centre_of_the_bonded_atoms_when_clean_eV": 0.86, "largest_move_of_a_slab_atom_Å": 0.24, "wavenumbers_cm-1": "64i 39 66 70 82 89 101 108 120 133 147 154 171 179 185 203 222 224 227 230 239 248 254 261 290 293 299 323 324 337 349 369 388 398 424 432 466 484 495 515 605 762 873 884 896 902 927 942 1010 1011 1012 1013 1045 1063 1087 1089 1093 1121 1132 1151 1191 1198 1201 1219 1317 1339 1345 1373 1376 1378 1403 1405 1407 1413 1415 1417 1419 1422 1427 1431 1439 1442 1446 1451 1453 1597 1609 2440 2788 2843 2862 2875 2889 2914 2931 2936 2939 2946 2970 2979 2994 2998 3010 3012 3020 3021 3044 3081 3341 3459 3478", "structure_Å": "Ta1 0.00 0.00 1.46; C2 -3.92 -0.56 2.61; H3 -4.54 -0.47 1.71; H4 -3.45 -1.55 2.59; H5 -4.57 -0.49 3.49; C6 -2.86 0.55 2.67; C7 -2.07 0.39 3.97; H8 -2.75 0.42 4.83; H9 -1.33 1.20 4.09; H10 -1.55 -0.59 3.99; C11 -3.59 1.91 2.70; H12 -4.25 1.95 3.58; H13 -4.22 2.04 1.81; H14 -2.90 2.76 2.75; N15 -1.96 0.49 1.46; C16 -0.66 -2.98 2.17; H17 -0.76 -2.87 3.26; H18 -0.53 -4.05 1.93; H19 -1.60 -2.65 1.70; N20 0.47 -2.17 1.68; C21 1.68 -2.61 2.42; H22 1.51 -2.57 3.51; H23 1.93 -3.65 2.16; H24 2.55 -1.99 2.16; C25 2.25 1.96 2.25; H26 2.58 2.81 1.55; H27 2.85 1.07 1.99; H28 2.56 2.34 3.24; N29 0.85 1.74 2.16; C30 0.14 2.95 2.55; H31 -0.94 2.86 2.38; H32 0.33 3.20 3.61; H33 0.50 3.82 1.95; N34 1.00 -0.30 4.13; H35 0.72 -0.98 4.84; H36 0.74 0.63 4.48; H37 2.02 -0.32 4.09; Ta(s) 0.29 0.50 -1.29; Ta(s) 1.10 -2.25 -0.47; Ta(s) -2.32 1.40 -0.39; N(s) 1.65 -0.29 0.14; Ta(s) 3.22 3.38 -0.54"}}, "notes": ["Whatever has over nine atoms other than H is in a wider cell than the rest. Each energy is taken against its own cell's clean slab."], "run_times": ["a search for a fragment's poses with the learned potential PET-MAD (205 atoms): 1,933 s on 16 vCPUs (AMD EPYC).", "a search for a step's saddles with the learned potential PET-MAD (205 atoms): 3,345 s on 16 vCPUs (Intel Xeon).", "rev-vdW-DF2 search for a saddle and its ends in our DFT code, with the learned potential PET-MAD choosing the steps, 2 runs (205 atoms): 3,958 to 4,599 s each on 16 vCPUs (AMD EPYC, Intel Xeon).", "rev-vdW-DF2 relaxation of a slab in our DFT code (168 atoms): 202 s on 16 vCPUs (Intel Xeon).", "a run of our DFT code that needed more memory, 2 runs (168 to 205 atoms): 312 to 1,132 s each on 16 vCPUs (AMD EPYC, Intel Xeon).", "rev-vdW-DF2 single point on a slab in our DFT code, with a search for lower electronic states, 2 runs (168 to 205 atoms): 890 to 2,125 s each on 32 vCPUs (AMD EPYC, Intel Xeon).", "r²SCAN+rVV10 single point on a slab in our DFT code, with a search for lower electronic states, 2 runs (168 to 205 atoms): 1,000 to 1,261 s each on 16 vCPUs (Intel Xeon).", "optB88-vdW single point on a slab in our DFT code, with a search for lower electronic states, 2 runs (168 to 205 atoms): 211 to 496 s each on 16 vCPUs (AMD EPYC, Intel Xeon).", "RPBE single point on a slab in our DFT code, with a search for lower electronic states, 2 runs (168 to 205 atoms): 427 to 431 s each on 16 vCPUs (Intel Xeon).", "rev-vdW-DF2 single point on a slab in our DFT code, with a search for lower electronic states (168 atoms): 192 s on 16 vCPUs (AMD EPYC).", "searches for saddles and their ends with a learned potential, and not DFT (205 atoms): 55 s on one shared H100.", "rev-vdW-DF2 force constants of an adsorbate by finite differences in our DFT code, 7 runs (205 atoms): 3,248 to 6,326 s each on 16 vCPUs (AMD EPYC, Intel Xeon)."]}